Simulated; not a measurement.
{"material": "amorphous Al₆₀Si₄₀ oxynitride with 27% N", "nominal_atomic_percent": {"Al": 24.02, "N": 16.19, "O": 43.77, "Si": 16.01}, "how_its_cells_were_made": "The learned potential PET-MAD-S 1.6 cooled 6 melts of about 100 atoms (starting temperature 3900 to 4100 K) at 86 to 91 K/ps, with its pressure corrected to DFT's, to 45% of their starting temperature, and then to 300 K in a few ps. VASP, in r²SCAN+rVV10 without spin, then relaxed each glass's atoms and volume at 0 K. Springs kept the hot anions from pairing. So fast a quench leaves more disorder than a real glass has, and the composition may really crystallise or unmix.", "cell": "Number 4 of 6. One cell's values scatter about the glass's.", "atoms_in_the_cell": {"Al": 25, "N": 17, "O": 44, "Si": 16}, "structure": {"method": "A learned potential's quench, last relaxed in r²SCAN+rVV10 by our DFT code.", "cubic_cell_side_angstrom": 10.35, "positions_angstrom": {"Al": [[2.73, 7.01, 9.47], [1.16, 4.95, 7.08], [8.03, 2.07, 2.85], [7.35, 8.24, 5.85], [7.79, 3.36, 8.95], [4.14, 4.64, 5.47], [5.28, 5.22, 8.47], [3.37, 8.13, 1.59], [1.16, 4.51, 4.46], [0.13, 4.8, 9.56], [5.14, 0.62, 2.67], [9.67, 1.59, 0.74], [5.75, 2.17, 7.51], [2.05, 2.27, 9.28], [4.02, 5.2, 2.58], [1.4, 10.1, 10.33], [10.03, 2.1, 7.96], [8.1, 6.52, 8.49], [9.79, 6.7, 5.67], [0.41, 8.62, 3.91], [1.84, 0.31, 2.76], [0.96, 3.26, 2.03], [8.72, 3.63, 5.78], [2.46, 8.73, 5.62], [5.35, 8.09, 9.12]], "N": [[4.06, 7.96, 5.3], [3.98, 6.93, 2.79], [1.02, 6.25, 8.43], [9.89, 5.74, 0.7], [0.79, 0.9, 8.86], [7.86, 5.66, 2.76], [1.66, 3.73, 0.29], [5.57, 1.38, 1.01], [10.16, 4.88, 5.74], [1.21, 2.49, 4.1], [0.52, 5.09, 2.85], [0.25, 1.07, 6.37], [2.54, 9.73, 7.17], [6.54, 7.66, 4.22], [8.74, 2.02, 4.61], [4.47, 4.1, 1.21], [9.35, 3.13, 1.96]], "O": [[9.09, 7.69, 9.29], [8.39, 7.02, 6.73], [2.82, 4.07, 3.32], [6.06, 8.17, 7.1], [6.17, 3.82, 8.0], [8.29, 0.78, 1.64], [6.36, 6.55, 9.03], [9.87, 9.96, 0.39], [3.65, 3.04, 9.15], [0.03, 8.93, 7.51], [4.75, 9.28, 2.79], [1.03, 1.42, 1.48], [1.47, 8.43, 9.59], [8.77, 4.93, 8.76], [4.9, 5.69, 6.71], [6.64, 0.88, 3.62], [2.21, 6.56, 0.89], [4.16, 7.92, 0.05], [9.11, 7.66, 4.29], [3.95, 2.91, 5.28], [6.94, 3.7, 0.14], [2.41, 4.99, 5.78], [10.33, 0.07, 3.65], [5.1, 9.89, 8.98], [8.13, 8.37, 1.98], [3.47, 1.34, 3.14], [7.1, 9.59, 10.31], [7.86, 9.88, 5.66], [3.72, 5.45, 9.36], [6.74, 1.53, 8.88], [0.95, 7.67, 5.4], [8.57, 2.84, 7.31], [0.55, 7.8, 2.4], [5.18, 4.96, 3.99], [2.31, 9.56, 1.46], [9.27, 2.48, 9.64], [2.98, 0.6, 9.67], [6.62, 3.29, 2.69], [2.09, 9.49, 4.1], [4.25, 1.36, 7.41], [0.91, 3.52, 8.12], [3.89, 7.57, 8.05], [6.43, 1.8, 6.01], [7.34, 4.42, 5.13]], "Si": [[3.64, 0.16, 8.22], [3.32, 4.12, 10.3], [7.86, 7.35, 3.21], [0.94, 10.31, 7.43], [4.89, 7.93, 3.79], [9.26, 4.85, 2.0], [0.23, 7.8, 8.69], [2.95, 2.58, 4.08], [6.1, 0.53, 9.96], [5.84, 3.11, 1.1], [7.39, 0.95, 5.12], [6.77, 4.67, 3.69], [10.34, 1.33, 4.75], [0.78, 6.39, 1.68], [4.71, 7.37, 6.67], [8.41, 9.6, 0.98]]}}, "density": {"method": "The volume that VASP's r²SCAN+rVV10 gave after the learned potential's quench.", "known_error": "It was 4% from the measured density (root mean square) in 45 oxide glasses and dense films.", "g_per_cm3": 3.09}, "thermal_conductivity": {"method": "Calculated by the harmonic theory of Allen and Feldman, in r²SCAN+rVV10 without spin, by our plane-wave PAW DFT code. That relaxed the cell's atoms again at its volume, to 0.003 eV/Å, and found its force constants by perturbation theory, at 500 eV and Γ. They were interpolated to 4×4×4 wavevectors, with the long-ranged forces of the Born charges. A mode's diffusivity sums its couplings to the others by the heat flux, and we gave that sum's delta function a Gaussian's standard deviation of 1.5 meV, which is four spacings of the lower half of the modes. The modes have Bose–Einstein statistics, and the structure is frozen at every temperature. Anharmonicity, the long free paths of sound waves, any electrons' heat and a film's interfaces are left out.", "known_error": "It usually reads low, and it failed its check on films. For about 55 bulk oxide glasses at room temperature, it gave a median 0.8 of the measured value, and 0.65 to 1.1 for eight in ten. About a quarter of those were measured as diffusivities, which we multiplied by our own heat capacities. For 19 oxide and nitride films the median was 0.8 too, but that range was 0.5 to 1.6, and it predicted the changes between one laboratory's films no better than assuming none. In–Zn and In–Ga–Zn oxides read 0.45 to 0.75, and no oxide of Hf or Zr could be checked. Other temperatures are nearly unchecked, and the cold values can be much lower still, as Si₃N₄'s was at 100 K.", "cautions": ["Some of these results are doubtful; see the notes after them."], "at_300_k_w_per_m_k": 1.42, "along_x_y_and_z_at_300_k_w_per_m_k": [1.37, 1.53, 1.37], "by_temperature_w_per_m_k": {"100 K": 0.539, "150 K": 0.86, "200 K": 1.11, "250 K": 1.29, "300 K": 1.42, "400 K": 1.6, "500 K": 1.71, "600 K": 1.77}, "notes_on_the_results": {"cautions": ["In this cell, halving or doubling the Gaussian changes the value at 100 K by 11%."]}}, "dielectric_response": {"method": "Perturbation theory in r²SCAN+rVV10 by our DFT code, on a shifted 2×2×2 mesh, with the ions' part from the harmonic modes at Γ. One soft mode can dominate that part in a cell.", "known_error": "These weren't themselves checked against measurements. In 356 oxide cells both constants were a median 2% above those of a method in VASP, whose static constant erred by about 25% against measured oxides. That one was 1.6 to 1.8 times too high for five of nine films with much La or Zr, and only 0.4 to 0.6 of the four highest measured constants, those of Nb₂O₅, SrTa₂O₆, LaLuO₃ and a bismuth borate.", "electronic_dielectric_constant": 3.13, "static_dielectric_constant": 8.91, "mean_born_charges_e": {"Al": 2.85, "N": -2.22, "O": -1.9, "Si": 3.13}}, "run_times": ["r²SCAN+rVV10 relaxation, perturbation theory with a field and Allen–Feldman sums in our DFT code (102 atoms): 344 s on 16 vCPUs (AMD EPYC)."]}